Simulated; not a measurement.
{"formula": "Mg2NiIr3Sn4", "space_group": "P-4m2", "property": "optical response and colour of a metal", "method": {"name": "r²SCAN", "program": "dft", "known_error": "In our tests on 21 metals, its reflectance near 633 nm missed the measured one by 4 percentage points in the median, but by 19 to 28 in copper, TiN and AuAl₂, and in an earlier test by 38 in VN."}, "notes": ["The spectrum is that of independent particles, without local fields or spin–orbit coupling. The free electrons' damping isn't calculated, but taken as 0.1 eV. The transitions between bands are smeared by 0.1 eV, and their lifetimes, which would smooth peaks and dips, are left out.", "A reflectance is a flat surface's at normal incidence, and the colour is that of its mirror reflection in daylight. They and ε are means over polarisations. The film is free-standing and has that mean ε, and the sunlight is AM1.5G. The sphere is far smaller than the wavelength, and a value for a range is a mean over photon energy.", "The lowest plasmon is taken as the first energy at which ε₁ rises through zero with an ε₂ under 2, or under 5 if that zero is sharp. The strongest peak of energy loss can lie far higher. Over 8 eV ε₁ often grazes zero, so the plasmon can be many eV wide, and another zero could have counted. Its energy hasn't been tested against measurement."], "values": {"unscreened_plasma_energy_of_free_electrons_eV": 3.64, "least_unscreened_plasma_energy_over_polarisations_eV": 3.09, "polarisation_of_plasmon_and_onset": "across c", "lowest_plasmon_eV": 15.24, "interband_onset_eV": null, "reflectance_percent": {"450 nm": 48, "550 nm": 58, "633 nm": 60, "650 nm": 60}, "permittivity_at_633_nm": {"ε1": -6.2, "ε2": 21}, "interband_ε2": {"0.5 eV": 63, "0.75 eV": 43, "1 eV": 35, "1.25 eV": 30, "1.5 eV": 26, "2 eV": 20, "3 eV": 10, "5 eV": 7.1}, "plasmonic_quality_−ε1/ε2_at_633_nm": 0.3, "colour_CIELAB": {"L*": 81, "a*": -1, "b*": 8, "C*": 8}, "sunlight_absorbed_by_an_opaque_piece_percent": 40, "daylight_through_a_10_nm_film_percent": 27, "width_of_hyperbolic_range_eV": 0.0, "absorption_of_a_small_sphere_in_water_um2_per_um3": {"400 to 700 nm": 20, "700 to 1350 nm": 5.2}, "mean_interband_ε2_from_800_to_2500_nm": 37}, "structure": {"cell": {"a": 4.131, "c": 11.667}, "sites": [["Mg", "2g", 0, 0.5, 0.2665], ["Ni", "1a", 0, 0, 0], ["Ir", "1b", 0.5, 0.5, 0], ["Ir", "2g", 0, 0.5, 0.6449], ["Sn", "1c", 0.5, 0.5, 0.5], ["Sn", "1d", 0, 0, 0.5], ["Sn", "2g", 0, 0.5, 0.8667]], "relaxed_in": "r²SCAN", "starting_structure": "a guess, made by putting other elements into a known structure and scaling its cell"}, "ground_state": {"method": "r²SCAN", "program": "dft", "energy_above_hull_meV_per_atom": 240, "magnetic_order": "none"}, "notes_on_the_results": {"notes": ["The free electrons' plasma energy is 3.64 eV (3.9 across c and 3.1 along c). The plasmon is given for light polarised across c, where the crystal conducts best. That polarisation's ε₁ first rises through zero at 3.39 eV, but with an ε₂ of 6.7 that is too damped to count as a plasmon. The lowest zero that is sharp, or has little loss, is the plasmon at 15.24 eV.", "For light polarised across c, the ε₂ of the transitions between bands is already over 1 at 0.3 eV, the lowest energy that is looked at, so no onset is given. A clear window, in which it stays under 1 just above the plasmon, is looked for only where the plasmon lies under 5 eV.", "At 633 nm, depending on the polarisation, it reflects 57% across c and 66% along c, a contrast of 9 points.", "The absorption of a small sphere of it in water has no strong, clear peak between 0.5 and 5 eV, but rises to 52 μm² per μm³ by 5 eV. The sphere's plasmon needs ε₁ near −3.5 and a small ε₂.", "From 3.39 eV to 6.06 eV, ε₁ is negative for one polarisation and positive for another, and that is the widest of several such stretches. But to count as hyperbolic it has to be larger in size than ε₂ in both, and no such range is 0.05 eV wide. Within that stretch it comes nearest at 5.66 eV, where ε is 1.6 + 8.0i across c and −1.5 + 7.5i along c."]}, "run_times": {"this_property": ["r²SCAN single point with independent-particle optics (10 atoms, 288 k-points, 154 bands, k·p interpolation between the k-points): 2.4 min on 4 vCPUs (AMD EPYC)."]}}